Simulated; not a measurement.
{"formula": "ScZr2Ag", "space_group": "Pmma", "property": "optical response and colour of a metal", "method": {"name": "r²SCAN", "program": "dft", "known_error": "In our tests on 21 metals, its reflectance near 633 nm missed the measured one by 4 percentage points in the median, but by 19 to 28 in copper, TiN and AuAl₂, and in an earlier test by 38 in VN."}, "notes": ["The spectrum is that of independent particles, without local fields or spin–orbit coupling. The free electrons' damping isn't calculated, but taken as 0.1 eV. The transitions between bands are smeared by 0.1 eV, and their lifetimes, which would smooth peaks and dips, are left out.", "A reflectance is a flat surface's at normal incidence, and the colour is that of its mirror reflection in daylight. They and ε are means over polarisations. The film is free-standing and has that mean ε, and the sunlight is AM1.5G. The sphere is far smaller than the wavelength, and a value for a range is a mean over photon energy.", "r²SCAN puts the filled d bands of Ag too high, so any transitions from them begin too low, in a true metal by some tenths of an eV.", "The lowest plasmon is taken as the first energy at which ε₁ rises through zero with an ε₂ under 2, or under 5 if that zero is sharp. The strongest peak of energy loss can lie far higher. Over 8 eV ε₁ often grazes zero, so the plasmon can be many eV wide, and another zero could have counted. Its energy hasn't been tested against measurement."], "structure": {"cell": {"a": 5.032, "b": 3.274, "c": 10.588}, "sites": [["Sc", "2e", 0.25, 0, 0.1372], ["Zr", "2e", 0.25, 0, 0.6684], ["Zr", "2f", 0.25, 0.5, 0.4069], ["Ag", "2f", 0.25, 0.5, 0.9045]], "relaxed_in": "r²SCAN", "starting_structure": "a calculated one from the Alexandria database"}, "values": {"unscreened_plasma_energy_of_free_electrons_eV": 2.97, "least_unscreened_plasma_energy_over_polarisations_eV": 2.46, "polarisation_of_plasmon_and_onset": "along b", "lowest_plasmon_eV": 13.82, "interband_onset_eV": null, "reflectance_percent": {"450 nm": 56, "550 nm": 61, "633 nm": 59, "650 nm": 59}, "permittivity_at_633_nm": {"ε1": -2.9, "ε2": 24}, "interband_ε2": {"0.5 eV": 73, "0.75 eV": 60, "1 eV": 42, "1.25 eV": 30, "1.5 eV": 28, "2 eV": 24, "3 eV": 12, "5 eV": 7.0}, "plasmonic_quality_−ε1/ε2_at_633_nm": 0.12, "colour_CIELAB": {"L*": 82, "a*": -2, "b*": 4, "C*": 5}, "sunlight_absorbed_by_an_opaque_piece_percent": 39, "daylight_through_a_10_nm_film_percent": 21, "width_of_hyperbolic_range_eV": 0.0, "absorption_of_a_small_sphere_in_water_um2_per_um3": {"400 to 700 nm": 16, "700 to 1350 nm": 4.8}, "mean_interband_ε2_from_800_to_2500_nm": 45}, "ground_state": {"method": "r²SCAN", "program": "dft", "energy_above_hull_meV_per_atom": 44, "magnetic_order": "none"}, "notes_on_the_results": {"notes": ["The free electrons' plasma energy is 2.97 eV (3.2 along a, 3.2 along b and 2.5 along c). The plasmon is given for light polarised along b, where the crystal conducts best. That polarisation's ε₁ first rises through zero at 1.25 eV, but with an ε₂ of 28 that is too damped to count as a plasmon. The lowest zero that is sharp, or has little loss, is the plasmon at 13.82 eV.", "For light polarised along b, the ε₂ of the transitions between bands is already over 1 at 0.3 eV, the lowest energy that is looked at, so no onset is given. A clear window, in which it stays under 1 just above the plasmon, is looked for only where the plasmon lies under 5 eV.", "At 633 nm, depending on the polarisation, it reflects 59% along a, 60% along b and 58% along c, a contrast of 2 points.", "The absorption of a small sphere of it in water has no strong, clear peak between 0.5 and 5 eV, but rises to 69 μm² per μm³ by 5 eV. The sphere's plasmon needs ε₁ near −3.5 and a small ε₂.", "From 1.25 eV to 1.69 eV, ε₁ is negative for one polarisation and positive for another, and that is the widest of several such stretches. But to count as hyperbolic it has to be larger in size than ε₂ in both, and no such range is 0.05 eV wide. Within that stretch it comes nearest at 1.48 eV, where ε is −3.7 + 28i along a, 5.7 + 28i along b and −7.0 + 28i along c."]}, "run_times": {"this_property": ["r²SCAN single point with independent-particle optics (8 atoms, 324 k-points, 162-point k-mesh for the optics, 136 bands, k·p interpolation between the k-points): 86 s on 4 vCPUs (AMD EPYC)."]}}